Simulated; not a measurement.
{"formula": "Ca3N2", "space_group": "Ia-3", "property": "surface energy and band edges", "of": {"face": "(2 1 1)", "terminations": ["half a plane of Ca2N2, with CaN at 0.16 Å beneath it as cut", "half a plane of Ca2N2, with CaN at 0.16 Å beneath it as cut"]}, "method": {"name": "r²SCAN on a slab, with HSE06 for the band edges that are marked so", "program": "dft", "known_error": "In our tests on ten faces, ionisation energies were on average 0.4 eV off in HSE06 and 0.8 in r²SCAN, and up to 1.1 and 1.7 too low (MgO), and seven faces' affinities 0.3 and 0.4 eV off on average, and up to 0.9 and 1.2; the surface energy is untested."}, "notes": ["The band edges given are the crystal's own.", "The surface stress is rough: in our test on one face of a metal, it went from 0.8 to 1.9 N/m with the mesh and the thickness.", "The cut leaves half of one plane on each side, and a face that ends in a whole plane can have very different values.", "The cut breaks 13.8 Ca–N (2.44 to 2.46 Å) bonds per nm², for the two new faces together.", "The slab's two sides end in the same planes, but their atoms may lie differently, so its energy and stress are their means, and any pair of numbers has one for each.", "The slab is bare and stoichiometric. A learned potential (PET-OMat) chose its cut and starting positions, from which r²SCAN relaxed it, with its middle held. A reconstruction may have been missed.", "The remaining notes are on the crystal's structure and ground state.", "The gap in r²SCAN is typically 20 to 30% too narrow, by our tests."], "caution": "Some of these results are doubtful; see the notes after them.", "structure": {"cell": {"a": 11.402}, "sites": [["Ca", "48e", 0.096, 0.1396, 0.6326], ["N", "8a", 0, 0, 0], ["N", "24d", 0.2893, 0, 0.25]], "relaxed_in": "r²SCAN", "starting_structure": "a calculated one from the Materials Project", "slab": {"atoms": 200, "thickness_A": 23.3, "surface_cell": {"a": 9.87, "b": 16.12, "gamma": 90.0}}}, "values": {"mean_surface_energy_J_per_m2": 1.09, "ionisation_energy_eV": [3.15, 3.13], "electron_affinity_eV": [1.62, 1.59], "ionisation_energy_hse06_eV": [3.44, 3.45], "electron_affinity_hse06_eV": [1.39, 1.39], "work_function_eV": [2.47, 2.45], "mean_tensile_surface_stress_averaged_over_directions_N_per_m": 0.0, "outer_atoms_move_out_from_slab_middle_A": [{"N": -1.83, "Ca": 0.24}, {"Ca": -0.01, "N": -2.38}]}, "ground_state": {"method": "r²SCAN", "program": "dft", "energy_above_hull_meV_per_atom": 0, "magnetic_order": "none"}, "notes_on_the_results": {"notes": ["Relaxing forms new N–N bonds of 1.44 Å.", "It moves N atoms by up to 2.7 Å, so the values are of a face that has rearranged, and may no longer end as it was cut.", "The slab has next to no gap, because its faces have states of their own or charge passes between them. Moments or a larger reconstruction could open a gap and lower the energy.", "HSE06 was run on a mesh that is coarse for a slab with no gap, so its band edges are less sure.", "Another cut of this face gives 1.11 J/m², as the mean of its two sides."]}, "run_times": {"this_property": ["The learned potential PET-OMat, first guess at the structure, which DFT may not use (40 atoms): 12 s on 4 vCPUs (AMD EPYC).", "The learned potential PET-OMat, screening and relaxations of candidate slabs, 4 runs: from 59 s (at most 128 atoms, 1 face) to 7.6 min (at most 200 atoms, 5 faces) on 16 vCPUs, summing to 15 min.", "r²SCAN relaxation in a fixed cell, 7 runs (cell with vacuum): from 44 s (80 atoms, 4 k-points, 5 steps) to 9.0 min (120 atoms, 12 k-points, 6 steps) on 16 vCPUs (AMD EPYC), summing to 27 min.", "r²SCAN relaxation in a fixed cell (240 atoms, 4 k-points, cell with vacuum, 4 steps): 8 s on one H100 GPU.", "r²SCAN relaxation in a fixed cell, 2 runs (200 atoms, 12 k-points, cell with vacuum): 8.1 min (5 steps) and 11 min (6 steps) on 32 vCPUs (AMD EPYC).", "r²SCAN single point, 15 runs: from 31 s (80 atoms, 4 k-points, cell with vacuum) to 18 min (200 atoms, 24 k-points, cell with vacuum) on 16 vCPUs (AMD EPYC), summing to 80 min.", "r²SCAN single point, 4 runs (40 atoms): from 14 s (3×3×3 k-mesh) to 89 s (44 k-points) on 4 vCPUs, summing to 3.9 min.", "r²SCAN single point (120 atoms, 9 k-points, cell with vacuum): 6 s on one H100 GPU.", "r²SCAN single point, 2 runs (200 atoms, 24 k-points, cell with vacuum): 10 to 11 min each on 32 vCPUs (AMD EPYC).", "r²SCAN single point with band energies, 2 runs (cell with vacuum): 5.5 min (120 atoms, 9 k-points, bands at 14 k-points) and 5.9 min (240 atoms, 4 k-points, bands at 6 k-points) on 16 vCPUs.", "r²SCAN single point with band energies (40 atoms, 3×3×3 k-mesh, bands at 1 k-point): 14 s on 4 vCPUs (Intel Xeon Platinum 8488C).", "r²SCAN single point with band energies (200 atoms, 24 k-points, bands at 14 k-points, cell with vacuum): 15 min on 32 vCPUs (AMD EPYC).", "HSE06 single point with band energies (40 atoms, 3×3×3 k-mesh, bands at 1 k-point): 34 s on 32 vCPUs (AMD EPYC).", "HSE06 single point, 4 runs (cell with vacuum): from 2.6 min (80 atoms, 4 k-points) to 24 min (120 atoms, 6 k-points) on 16 vCPUs (AMD EPYC), summing to 52 min.", "Together these used 79 vCPU-hours and 14 s of an H100.", "These runs were for 4 cuts of its faces together."]}}